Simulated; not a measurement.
{"formula": "TiV2", "space_group": "P6_3/mmc", "property": "relaxed structure and formation energy", "method": {"name": "r²SCAN", "program": "dft", "known_error": "On magnetic metals in our tests, it missed measured formation enthalpies by 0.08 eV per atom and volumes by 2% on average. Its competing phases and elements may have used any of our builds. Put on one zero, their energies agreed within 0.13 meV per atom in nine of ten, but about one magnetic run in fifty ended in another state."}, "notes": ["A learned potential took the relaxation's first steps, and DFT finished it. No distortion of lower symmetry was looked for, except any that an order of spins or orbitals brings, so the crystal may be unstable against one.", "The hull is built from a list of measured and predicted phases of these elements, in the same method. Most of those were relaxed by a learned potential and then loosely by DFT, which in a few left the potential's cell as it was.", "In our tests the cohesive energies of 22 transition metals missed by 0.4 eV per atom on average, and a compound carries its elements' errors in proportion.", "The states at the Fermi level are averaged over about 0.1 eV.", "A label such as V1 counts that element's sites, in the structure's order.", "The formation energy is relative to ω-Ti (lower in r²SCAN than its usual form) and bcc V.", "r²SCAN can give a metal moments that are too large, or that the real one lacks, and can choose the wrong order."], "structure": {"cell": {"a": 5.122, "c": 7.87}, "sites": [["Ti", "4f", "1/3", "2/3", 0.0638], ["V", "2a", 0, 0, 0], ["V", "6h", 0.8279, 0.6558, 0.25]], "relaxed_in": "r²SCAN", "before_relaxation": {"source": "a calculated one from the Open Quantum Materials Database", "space_group": "P6_3/mmc", "cell": {"a": 5.027, "c": 7.972}, "sites": [["Ti", "4f", "1/3", "2/3", 0.0637], ["V", "2a", 0, 0, 0], ["V", "6h", 0.8275, 0.655, 0.25]]}}, "values": {"formation_energy_eV_per_atom": 0.079, "energy_above_hull_meV_per_atom": 95, "cohesive_energy_eV_per_atom": 4.6, "band_gap_eV": 0.0, "states_at_fermi_level_per_eV_per_atom": 1.42, "unenhanced_sommerfeld_coefficient_mJ_per_K2_per_mol_of_atoms": 3.34, "density_g_per_cm3": 5.56, "volume_Å3_per_atom": 14.9, "magnetic_order": "ferromagnetic", "kind_of_order_is_decided_in_this_method": true, "net_moment_μB_per_formula_unit": 0.92, "dimensions_of_bonding": 3, "is_polar": false, "nearest_neighbours_Å": {"V–V": 2.48, "Ti–V": 2.85}, "neighbours": {"Ti": "12 V (3 at 2.85, 6 at 2.95 and 3 at 3.00 Å) and 4 Ti (1 at 2.93 and 3 at 3.12 Å)", "V1": "6 V at 2.49 Å and 6 Ti at 3.00 Å [icosahedron]", "V2": "6 V (2 at 2.48, 2 at 2.49 and 2 at 2.64 Å) and 6 Ti (2 at 2.85 and 4 at 2.95 Å) [icosahedron]"}, "lowest_mixture_of_other_formulas": [{"formula": "V", "share_of_atoms": 0.667}, {"formula": "Ti", "share_of_atoms": 0.333}], "energy_above_that_mixture_meV_per_atom": 79}, "notes_on_the_results": {"notes": ["The crystal lies 95 meV per atom above another structure of this formula, one from Alexandria in space group I4/mmm. That structure has a formation energy of −0.016 eV per atom and 15.4 Å³ per atom, and is listed with 3 atoms in its primitive cell. On its own mesh of k-points, that structure's gap is zero in r²SCAN.", "The relaxed crystal is itself among the listed phases, one built by analogy."]}, "run_times": {"relaxation_and_ground_state": ["The learned potential PET-OMat, first guess at the structure, which DFT may not use (12 atoms): 17 s on 4 vCPUs (AMD EPYC).", "r²SCAN single point, 19 runs (12 atoms): from 10 s (75 k-points, spin-polarised) to 2.2 min (320 k-points, spin-polarised, light settings) on 4 vCPUs, summing to 19 min.", "r²SCAN single point, 32 runs (spin-polarised): from 12 s to 3.5 min (both of those: 12 atoms, 320 k-points, light settings) on 16 vCPUs, summing to 20 min.", "r²SCAN relaxation, 2 runs (spin-polarised): 15 s (12 atoms, 320 k-points, 9 steps) and 75 s (24 atoms, 120 k-points, 5 steps) on 16 vCPUs.", "r²SCAN single point, 3 runs (12 atoms, 320 k-points, spin-polarised, light settings): 70 s to 4.5 min each on 16 vCPUs (Intel Xeon), summing to 9.2 min.", "r²SCAN single point with band energies (12 atoms, 700 k-points, bands at 129 k-points, spin-polarised): 15 s on 16 vCPUs (AMD EPYC).", "Together these used 9.5 vCPU-hours."]}}